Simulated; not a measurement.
{"formula": "CsCaP3O9", "space_group": "Pnma", "property": "effective masses", "method": {"name": "r²SCAN without spin–orbit coupling or phonons, as the bare bands' conductivity masses, averaged over each edge's carriers at 300 K", "program": "The DFT code and BoltzTraP2 26.3.1", "known_error": "We have no test on bands as narrow as its holes', whose masses depend strongly on the functional, and whose real carriers often hop as small polarons, while in our tests the electrons' masses of 12 semiconductors were 8% off HSE06's."}, "notes": ["A carrier's mass is the harmonic mean over directions.", "The distance to the next band is the least at one k-point, among the states within 0.1 eV of the edge.", "Values are capped at 50 mₑ. A heavier mass is only rough, and the interpolation's noise can make it far too light.", "Coordinates of k are in the reciprocal axes of the conventional cell.", "The remaining notes are on the crystal's structure and ground state.", "The gap in r²SCAN is typically 20 to 30% too narrow, by our tests."], "structure": {"cell": {"a": 9.978, "b": 7.581, "c": 12.726}, "sites": [["Cs", "4c", 0.1075, 0.25, 0.0861], ["Ca", "4c", 0.4874, 0.25, 0.7231], ["P", "4c", 0.2133, 0.25, 0.5423], ["P", "8d", 0.2498, 0.0526, 0.3517], ["O", "4c", 0.1122, 0.25, 0.6267], ["O", "4c", 0.2886, 0.25, 0.3146], ["O", "4c", 0.3593, 0.25, 0.5675], ["O", "8d", 0.1218, 0.0443, 0.8659], ["O", "8d", 0.1463, 0.5184, 0.2795], ["O", "8d", 0.1817, 0.0861, 0.4646]], "relaxed_in": "r²SCAN", "starting_structure": "a measured one from the Crystallography Open Database"}, "values": {"electron_mass_mₑ": 0.56, "electron_masses_by_direction_mₑ": {"along b": 0.55, "along c": 0.57, "along a": 0.57}, "electron_density_of_states_mass_mₑ": 0.56, "effective_density_of_conduction_states_at_300_K_per_cm3": 1e+19, "conduction_bottom_at": "Γ", "distance_to_the_next_conduction_band_eV": 0.72, "hole_mass_mₑ": 6.5, "hole_masses_by_direction_mₑ": {"along b": 2.2, "along a": "over 50", "along c": "over 50"}, "hole_density_of_states_mass_mₑ": 16, "effective_density_of_valence_states_at_300_K_per_cm3": 1.7e+21, "valence_top_at": "zone-boundary point k = (0, 0.5, 0)", "distance_to_the_next_valence_band_eV": 0.0}, "ground_state": {"method": "r²SCAN", "program": "dft", "energy_above_hull_meV_per_atom": 0, "magnetic_order": "none"}, "notes_on_the_results": {"notes": ["Holes, whose edge lies at the zone-boundary point k = (0, 0.5, 0): 2.22 mₑ along b, 120 along a and 220 along c, with a harmonic mean of 6.47. Their density-of-states mass, with all bands and valleys, is 16.4 mₑ. Two bands meet at the edge, to within 5 meV."]}, "run_times": {"this_property": ["r²SCAN single point with band energies, 7 runs (56 atoms, 12 k-points): from 10 s (bands at 1 k-point) to 2.5 min (bands at 320 k-points) on 16 vCPUs (AMD EPYC), summing to 9.4 min.", "BoltzTraP2, band interpolation and Boltzmann transport (56 atoms, 16 bands, 362 irreducible k-points): 8 s on 4 vCPUs (AMD EPYC).", "Together these used 2.5 vCPU-hours."]}}